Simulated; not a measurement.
{"formula": "Sr2Ga3Al5", "space_group": "Ibam", "property": "orbital make-up of the electronic states", "method": {"name": "r²SCAN, with Löwdin's projections of the states", "program": "our DFT code", "known_error": "In our tests on 61 crystals, our DFT code and VASP agreed within 0.05 eV on a centre and 1 point on a share nine times in ten, but another choice of orbitals often changes a share by 10 to 60% of itself, and typically moves a centre by 0.1 eV, or by 0.3 for an early metal's d and 0.7 for a metal's p."}, "notes": ["Our DFT code projects the states on free atoms' orbitals, made orthogonal by Löwdin's method, and our own script averages over energy, so counts and shares are approximate.", "A shell's centre is the mean energy of the middle 80% of its filled states, over all its element's atoms, and its marks are the means around their 10% and 90% points. Its count includes its share of the bonds, so a formally empty shell has one too.", "Energies are from the Fermi level, and states are counted down to −17 eV. A shell may have gaps between its marks, so its centre is a mean and needn't be a level. Weight in a distant band can pull a mark far out, and the centre too.", "Densities of states are of both spins, and are converged to about 5%, except beside narrow peaks and in dips. Those at the Fermi level are averaged over about 0.1 eV, so beside a steep edge they take in its tail.", "The rest of the states lies in shells that aren't named, such as most elements' outer s, or in no orbital, as between the atoms. Most metals' empty p shells aren't projected on, so their neighbours' counts and shares take in part of that weight.", "The empty d shell of Sr is projected on for the shares, and not for the counts.", "The d shell of Sr is wide enough to take in part of the neighbours' states, so its weight at the Fermi level can be too high."], "structure": {"cell": {"a": 10.963, "b": 12.51, "c": 6.245}, "sites": [["Sr", "8j", 0.2422, 0.1251, 0], ["Ga", "4a", 0, 0, 0.25], ["Ga", "8j", 0.1387, 0.3804, 0], ["Al", "4b", 0.5, 0, 0.25], ["Al", "8g", 0, 0.2624, 0.25], ["Al", "8j", 0.128, 0.8718, 0]], "relaxed_in": "r²SCAN", "starting_structure": "a calculated one from the Alexandria database"}, "values": {"filled_shells": {"Ga 4s": {"electrons_per_atom": 1.1, "centre_eV": -6.92, "lower_mark_eV": -9.5, "upper_mark_eV": -2.6}, "Ga 4p": {"electrons_per_atom": 2.5, "centre_eV": -3.18, "lower_mark_eV": -6.9, "upper_mark_eV": -1.0}, "Al 3p": {"electrons_per_atom": 2.2, "centre_eV": -3.5, "lower_mark_eV": -8.1, "upper_mark_eV": -0.9}}, "states_at_the_fermi_level_per_eV_per_atom": 0.21, "mean_states_per_eV_per_atom_in_ranges_from_the_fermi_level": {"−1.5 to 0 eV": 0.29, "−0.3 to 0 eV": 0.19, "0 to 0.3 eV": 0.27, "0 to 1.5 eV": 0.39}, "shares_at_the_fermi_level_percent": {"Al 3p": 36, "Ga 4p": 23, "Sr 4d": 16, "Ga 4s": 6, "the rest": 19}, "states_at_the_fermi_level_per_eV_per_atom_of_its_element": {"Sr 4d": 0.17, "Ga 4s": 0.042, "Ga 4p": 0.16, "Al 3p": 0.15}}, "ground_state": {"method": "r²SCAN", "program": "our DFT code", "energy_above_hull_meV_per_atom": 12, "magnetic_order": "none"}, "notes_on_the_results": {"notes": ["Within 1.5 eV of the Fermi level the density of states, per eV and atom and averaged over about 0.1 eV, is highest (0.50) at +0.75 eV. Within 1.5 eV of the Fermi level it is lowest (0.18) at −0.10 eV."]}, "run_times": {"this_property": ["Our DFT code, r²SCAN single point with density of states, 2 runs (20 atoms, 7×7×7 k-mesh, 12×12×12 k-mesh for the density of states): 91 to 98 s each on 16 vCPUs (AMD EPYC).", "Of these, the runs added for the analysis of the shells (methods run: r²SCAN) used 26 vCPU-minutes.", "Of these, the runs added for the analysis of the Fermi level (methods run: r²SCAN) used 24 vCPU-minutes.", "A calculation may also rest on runs that weren't added for it."]}}